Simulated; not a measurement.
{"formula": "Sc3Cu2Zn7", "space_group": "R-3m", "property": "orbital make-up of the electronic states", "method": {"name": "r²SCAN, with Löwdin's projections of the states", "program": "our DFT code", "known_error": "In our tests on 61 crystals, our DFT code and VASP agreed within 0.05 eV on a centre and 1 point on a share nine times in ten, but another choice of orbitals often changes a share by 10 to 60% of itself, and typically moves a centre by 0.1 eV, or by 0.3 for an early metal's d and 0.7 for a metal's p."}, "notes": ["Our DFT code projects the states on free atoms' orbitals, made orthogonal by Löwdin's method, and our own script averages over energy, so counts and shares are approximate.", "A shell's centre is the mean energy of the middle 80% of its filled states, over all its element's atoms, and its marks are the means around their 10% and 90% points. Its count includes its share of the bonds, so a formally empty shell has one too.", "In our tests against measurement (in arXiv:1505.05245 and arXiv:2007.11150), r²SCAN put the d states of Zn and Cd 1.6 to 3.2 eV too high.", "Energies are from the Fermi level, and states are counted down to −12 eV, or −17 for Sc 3d and Zn 3d. A shell may have gaps between its marks, so its centre is a mean and needn't be a level. Weight in a distant band can pull a mark far out, and the centre too.", "Densities of states are of both spins, and are converged to about 5%, except beside narrow peaks and in dips. Those at the Fermi level are averaged over about 0.1 eV, so beside a steep edge they take in its tail.", "The rest of the states lies in shells that aren't named, such as most elements' outer s, or in no orbital, as between the atoms. Most metals' empty p shells aren't projected on, so their neighbours' counts and shares take in part of that weight.", "The d shell of Sc is wide enough to take in part of the neighbours' states, so its weight in the filled states and at the Fermi level can be too high."], "values": {"filled_shells": {"Sc 3d": {"electrons_per_atom": 2.1, "centre_eV": -1.56, "lower_mark_eV": -5.5, "upper_mark_eV": -0.2}, "Cu 3d": {"electrons_per_atom": 9.8, "centre_eV": -3.2, "lower_mark_eV": -4.0, "upper_mark_eV": -2.4}, "Zn 3d": {"electrons_per_atom": 10.0, "centre_eV": -7.51, "lower_mark_eV": -8.1, "upper_mark_eV": -7.0}}, "states_at_the_fermi_level_per_eV_per_atom": 0.6, "mean_states_per_eV_per_atom_in_ranges_from_the_fermi_level": {"−1.5 to 0 eV": 0.5, "−0.3 to 0 eV": 0.53, "0 to 0.3 eV": 0.65, "0 to 1.5 eV": 0.51}, "shares_at_the_fermi_level_percent": {"Sc 3d": 61, "Cu 3d": 3, "Zn 3d": 1, "the rest": 35}, "states_at_the_fermi_level_per_eV_per_atom_of_its_element": {"Sc 3d": 1.45, "Cu 3d": 0.097, "Zn 3d": 0.014}}, "structure": {"cell": {"a": 5.131, "c": 24.672}, "sites": [["Sc", "3a", 0, 0, 0], ["Sc", "6c", 0, 0, 0.1421], ["Cu", "6c", 0, 0, 0.3343], ["Zn", "3b", 0, 0, 0.5], ["Zn", "18h", 0.1642, 0.8358, 0.2517]], "relaxed_in": "r²SCAN", "starting_structure": "a calculated one from the Alexandria database"}, "ground_state": {"method": "r²SCAN", "program": "our DFT code", "energy_above_hull_meV_per_atom": 24, "magnetic_order": "none"}, "notes_on_the_results": {"notes": ["Within 1.5 eV of the Fermi level the density of states, per eV and atom and averaged over about 0.1 eV, is highest (0.84) at +0.45 eV. It stays above half of that from −1.43 to +0.83 eV. Within 1.5 eV of the Fermi level it is lowest (0.26) at +1.40 eV."]}, "run_times": {"this_property": ["Our DFT code, r²SCAN single point with density of states (12 atoms, 8×8×8 k-mesh, 15×15×15 k-mesh for the density of states): 33 s on 16 vCPUs (AMD EPYC)."]}}